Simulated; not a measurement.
{"formula": "NaSi2O4(OH)·H2O", "space_group": "Fdd2", "property": "Raman spectrum", "method": {"name": "harmonic modes at Γ, from force constants, Born charges and Raman tensors by perturbation theory in r²SCAN, with Placzek's formula for a powder's areas at 532 nm and 300 K, off resonance", "program": "The DFT code, with our own scripts for the modes, their symmetries and their areas", "known_error": "In our tests on 40 insulators, half of 110 measured Raman lines were met within 1.4%, and nine in ten within 7%; the line of largest area was the one that is measured strongest in 8 of 10 crystals (whose spectra we took from memory), and no efficiency was set against a measured one."}, "notes": ["Strongest means of largest area. Widths aren't calculated, and a narrow line may stand taller.", "Only a few kinds of bond are examined in naming a mode's motion, so it may also stretch others.", "Stability away from Γ wasn't calculated.", "The remaining notes are on the crystal's structure and ground state.", "The gap in r²SCAN is typically 20 to 30% too narrow, by our tests."], "caution": "Some of these results are doubtful; see the notes after them.", "values": {"lines_allowed_by_symmetry": 141, "strongest_line_cm-1": 2524, "strongest_line_percent_of_area": 17, "strongest_line_efficiency_1e-9_per_cm_per_sr": 25, "total_efficiency_1e-9_per_cm_per_sr": 150, "lines": [{"frequency_cm-1": 82, "symmetry": "A2", "area_percent_of_strongest": "<1", "kinetic_energy_and_motion": "O 73%, Si 18%"}, {"frequency_cm-1": 84, "symmetry": "B1", "area_percent_of_strongest": "<1", "kinetic_energy_and_motion": "O 76%"}, {"frequency_cm-1": 84, "symmetry": "B2", "area_percent_of_strongest": "<1", "kinetic_energy_and_motion": "O 66%, Na 24%"}, {"frequency_cm-1": 91, "symmetry": "A1", "area_percent_of_strongest": "<1", "kinetic_energy_and_motion": "O 77%, Si 19%"}, {"frequency_cm-1": 98, "symmetry": "B2", "area_percent_of_strongest": 1, "kinetic_energy_and_motion": "O 53%, Na 35%"}, {"frequency_cm-1": 99, "symmetry": "A2", "area_percent_of_strongest": "<1", "kinetic_energy_and_motion": "O 66%, Si 20%"}, {"frequency_cm-1": 111, "symmetry": "B1", "area_percent_of_strongest": 3, "kinetic_energy_and_motion": "O 54%, Na 35%"}, {"frequency_cm-1": 113, "symmetry": "A1", "area_percent_of_strongest": 2, "kinetic_energy_and_motion": "O 55%, Na 35%"}, {"frequency_cm-1": 113, "symmetry": "A2", "area_percent_of_strongest": "<1", "kinetic_energy_and_motion": "Na 51%, O 42%"}, {"frequency_cm-1": 121, "symmetry": "B2", "area_percent_of_strongest": 3, "kinetic_energy_and_motion": "O 72%, Na 16%"}, {"frequency_cm-1": 126, "symmetry": "A2", "area_percent_of_strongest": "<1", "kinetic_energy_and_motion": "O 82%"}, {"frequency_cm-1": 128, "symmetry": "A1", "area_percent_of_strongest": 4, "kinetic_energy_and_motion": "O 58%, Na 35%"}, {"frequency_cm-1": 128, "symmetry": "B1", "area_percent_of_strongest": "<1", "kinetic_energy_and_motion": "Na 50%, O 40%"}, {"frequency_cm-1": 138, "symmetry": "B2", "area_percent_of_strongest": "<1", "kinetic_energy_and_motion": "O 68%, Na 21%"}, {"frequency_cm-1": 140, "symmetry": "A1", "area_percent_of_strongest": 15, "kinetic_energy_and_motion": "O 64%, Si 25%"}, {"frequency_cm-1": 141, "symmetry": "B1", "area_percent_of_strongest": 2, "kinetic_energy_and_motion": "O 73%, Na 15%"}, {"frequency_cm-1": 147, "symmetry": "B1", "area_percent_of_strongest": "<1", "kinetic_energy_and_motion": "O 58%, Na 33%"}, {"frequency_cm-1": 157, "symmetry": "A1", "area_percent_of_strongest": 6, "kinetic_energy_and_motion": "O 65%, Na 26%"}, {"frequency_cm-1": 164, "symmetry": "B2", "area_percent_of_strongest": 3, "kinetic_energy_and_motion": "O 62%, Na 24%"}, {"frequency_cm-1": 168, "symmetry": "A2", "area_percent_of_strongest": "<1", "kinetic_energy_and_motion": "Na 54%, O 42%"}, {"frequency_cm-1": 173, "symmetry": "B2", "area_percent_of_strongest": "<1", "kinetic_energy_and_motion": "Na 54%, O 36%"}, {"frequency_cm-1": 181, "symmetry": "A2", "area_percent_of_strongest": 1, "kinetic_energy_and_motion": "O 76%"}, {"frequency_cm-1": 183, "symmetry": "A2", "area_percent_of_strongest": "<1", "kinetic_energy_and_motion": "Na 50%, O 39%"}, {"frequency_cm-1": 192, "symmetry": "A1", "area_percent_of_strongest": 5, "kinetic_energy_and_motion": "O 61%, Si 23%, Na 15%"}, {"frequency_cm-1": 201, "symmetry": "A2", "area_percent_of_strongest": "<1", "kinetic_energy_and_motion": "O 77%"}, {"frequency_cm-1": 203, "symmetry": "A1", "area_percent_of_strongest": 1, "kinetic_energy_and_motion": "Na 54%, O 35%"}, {"frequency_cm-1": 204, "symmetry": "B2", "area_percent_of_strongest": "<1", "kinetic_energy_and_motion": "O 68%, Si 17%"}, {"frequency_cm-1": 211, "symmetry": "A1", "area_percent_of_strongest": 5, "kinetic_energy_and_motion": "O 65%, Na 27%"}, {"frequency_cm-1": 212, "symmetry": "B1", "area_percent_of_strongest": "<1", "kinetic_energy_and_motion": "O 79%"}, {"frequency_cm-1": 215, "symmetry": "B2", "area_percent_of_strongest": "<1", "kinetic_energy_and_motion": "O 84%"}, {"frequency_cm-1": 217, "symmetry": "B1", "area_percent_of_strongest": "<1", "kinetic_energy_and_motion": "O 55%, Na 39%"}, {"frequency_cm-1": 225, "symmetry": "A1", "area_percent_of_strongest": 4, "kinetic_energy_and_motion": "O 57%, Na 35%"}, {"frequency_cm-1": 228, "symmetry": "A2", "area_percent_of_strongest": "<1", "kinetic_energy_and_motion": "O 50%, Na 39%"}, {"frequency_cm-1": 228, "symmetry": "B1", "area_percent_of_strongest": 1, "kinetic_energy_and_motion": "O 64%, Na 24%"}, {"frequency_cm-1": 235, "symmetry": "B2", "area_percent_of_strongest": "<1", "kinetic_energy_and_motion": "O 50%, Na 43%"}, {"frequency_cm-1": 235, "symmetry": "B1", "area_percent_of_strongest": "<1", "kinetic_energy_and_motion": "O 68%, Si 20%"}, {"frequency_cm-1": 243, "symmetry": "A1", "area_percent_of_strongest": 3, "kinetic_energy_and_motion": "O 73%, Na 17%"}, {"frequency_cm-1": 247, "symmetry": "A2", "area_percent_of_strongest": "<1", "kinetic_energy_and_motion": "O 52%, Na 30%, Si 17%"}, {"frequency_cm-1": 258, "symmetry": "B1", "area_percent_of_strongest": "<1", "kinetic_energy_and_motion": "O 70%, Na 26%"}, {"frequency_cm-1": 268, "symmetry": "A2", "area_percent_of_strongest": 1, "kinetic_energy_and_motion": "O 66%, Si 19%"}, {"frequency_cm-1": 268, "symmetry": "A2", "area_percent_of_strongest": "<1", "kinetic_energy_and_motion": "O 77%"}, {"frequency_cm-1": 270, "symmetry": "B2", "area_percent_of_strongest": "<1", "kinetic_energy_and_motion": "O 70%"}, {"frequency_cm-1": 277, "symmetry": "B2", "area_percent_of_strongest": "<1", "kinetic_energy_and_motion": "O 63%, Na 28%"}, {"frequency_cm-1": 282, "symmetry": "B1", "area_percent_of_strongest": "<1", "kinetic_energy_and_motion": "O 60%, Na 21%, Si 16%"}, {"frequency_cm-1": 287, "symmetry": "B2", "area_percent_of_strongest": "<1", "kinetic_energy_and_motion": "O 63%, Si 29%"}, {"frequency_cm-1": 293, "symmetry": "B1", "area_percent_of_strongest": "<1", "kinetic_energy_and_motion": "O 71%, Si 21%"}, {"frequency_cm-1": 294, "symmetry": "A1", "area_percent_of_strongest": 2, "kinetic_energy_and_motion": "O 70%, Na 23%; shifts H₂O groups"}, {"frequency_cm-1": 304, "symmetry": "A1", "area_percent_of_strongest": 8, "kinetic_energy_and_motion": "O 70%, Si 23%"}, {"frequency_cm-1": 307, "symmetry": "A2", "area_percent_of_strongest": "<1", "kinetic_energy_and_motion": "O 68%, Na 19%"}, {"frequency_cm-1": 308, "symmetry": "B2", "area_percent_of_strongest": 7, "kinetic_energy_and_motion": "O 85%"}, {"frequency_cm-1": 315, "symmetry": "A2", "area_percent_of_strongest": "<1", "kinetic_energy_and_motion": "O 79%, Si 20%"}, {"frequency_cm-1": 322, "symmetry": "B1", "area_percent_of_strongest": 1, "kinetic_energy_and_motion": "O 71%, Si 22%"}, {"frequency_cm-1": 341, "symmetry": "A1", "area_percent_of_strongest": 1, "kinetic_energy_and_motion": "O 70%, Si 28%"}, {"frequency_cm-1": 354, "symmetry": "B2", "area_percent_of_strongest": "<1", "kinetic_energy_and_motion": "O 84%"}, {"frequency_cm-1": 361, "symmetry": "A2", "area_percent_of_strongest": 2, "kinetic_energy_and_motion": "O 75%, Si 23%"}, {"frequency_cm-1": 372, "symmetry": "A1", "area_percent_of_strongest": 2, "kinetic_energy_and_motion": "O 90%"}, {"frequency_cm-1": 372, "symmetry": "B1", "area_percent_of_strongest": "<1", "kinetic_energy_and_motion": "O 88%"}, {"frequency_cm-1": 380, "symmetry": "A1", "area_percent_of_strongest": 3, "kinetic_energy_and_motion": "O 66%, Si 31%"}, {"frequency_cm-1": 398, "symmetry": "A2", "area_percent_of_strongest": 3, "kinetic_energy_and_motion": "O 79%, Si 17%"}, {"frequency_cm-1": 398, "symmetry": "B1", "area_percent_of_strongest": "<1", "kinetic_energy_and_motion": "O 86%"}, {"frequency_cm-1": 410, "symmetry": "B2", "area_percent_of_strongest": "<1", "kinetic_energy_and_motion": "O 84%"}, {"frequency_cm-1": 417, "symmetry": "A1", "area_percent_of_strongest": 4, "kinetic_energy_and_motion": "O 66%, Si 30%"}, {"frequency_cm-1": 433, "symmetry": "B2", "area_percent_of_strongest": "<1", "kinetic_energy_and_motion": "O 73%, Si 25%"}, {"frequency_cm-1": 435, "symmetry": "B1", "area_percent_of_strongest": "<1", "kinetic_energy_and_motion": "O 69%, Si 28%"}, {"frequency_cm-1": 441, "symmetry": "A1", "area_percent_of_strongest": 4, "kinetic_energy_and_motion": "O 92%"}, {"frequency_cm-1": 444, "symmetry": "A2", "area_percent_of_strongest": 2, "kinetic_energy_and_motion": "O 77%, Si 17%"}, {"frequency_cm-1": 446, "symmetry": "B1", "area_percent_of_strongest": "<1", "kinetic_energy_and_motion": "O 63%, Si 35%"}, {"frequency_cm-1": 471, "symmetry": "B2", "area_percent_of_strongest": "<1", "kinetic_energy_and_motion": "O 69%, Si 28%"}, {"frequency_cm-1": 476, "symmetry": "A1", "area_percent_of_strongest": "<1", "kinetic_energy_and_motion": "O 82%, Si 15%"}, {"frequency_cm-1": 478, "symmetry": "A2", "area_percent_of_strongest": 3, "kinetic_energy_and_motion": "O 83%"}, {"frequency_cm-1": 503, "symmetry": "B1", "area_percent_of_strongest": "<1", "kinetic_energy_and_motion": "O 69%, Si 28%"}, {"frequency_cm-1": 521, "symmetry": "B2", "area_percent_of_strongest": "<1", "kinetic_energy_and_motion": "O 65%, Si 28%"}, {"frequency_cm-1": 531, "symmetry": "A2", "area_percent_of_strongest": "<1", "kinetic_energy_and_motion": "O 71%, Si 28%"}, {"frequency_cm-1": 569, "symmetry": "B2", "area_percent_of_strongest": 1, "kinetic_energy_and_motion": "H 60%, O 28%; turns H₂O groups"}, {"frequency_cm-1": 585, "symmetry": "B1", "area_percent_of_strongest": 2, "kinetic_energy_and_motion": "H 82%; turns H₂O groups"}, {"frequency_cm-1": 586, "symmetry": "A1", "area_percent_of_strongest": 4, "kinetic_energy_and_motion": "H 73%, O 22%; turns H₂O groups"}, {"frequency_cm-1": 587, "symmetry": "A2", "area_percent_of_strongest": "<1", "kinetic_energy_and_motion": "H 88%; turns H₂O groups"}, {"frequency_cm-1": 614, "symmetry": "B2", "area_percent_of_strongest": "<1", "kinetic_energy_and_motion": "O 41%, H 34%, Si 25%"}, {"frequency_cm-1": 631, "symmetry": "B1", "area_percent_of_strongest": "<1", "kinetic_energy_and_motion": "O 62%, Si 28%"}, {"frequency_cm-1": 632, "symmetry": "A2", "area_percent_of_strongest": "<1", "kinetic_energy_and_motion": "O 54%, Si 40%"}, {"frequency_cm-1": 644, "symmetry": "A1", "area_percent_of_strongest": 79, "kinetic_energy_and_motion": "O 68%, H 18%"}, {"frequency_cm-1": 645, "symmetry": "A2", "area_percent_of_strongest": "<1", "kinetic_energy_and_motion": "Si 48%, O 41%"}, {"frequency_cm-1": 672, "symmetry": "B1", "area_percent_of_strongest": "<1", "kinetic_energy_and_motion": "H 80%; turns H₂O groups"}, {"frequency_cm-1": 677, "symmetry": "A1", "area_percent_of_strongest": 1, "kinetic_energy_and_motion": "H 93%; turns H₂O groups"}, {"frequency_cm-1": 687, "symmetry": "B1", "area_percent_of_strongest": "<1", "kinetic_energy_and_motion": "Si 51%, O 37%"}, {"frequency_cm-1": 693, "symmetry": "B2", "area_percent_of_strongest": "<1", "kinetic_energy_and_motion": "H 86%; turns H₂O groups"}, {"frequency_cm-1": 704, "symmetry": "B2", "area_percent_of_strongest": "<1", "kinetic_energy_and_motion": "O 55%, Si 44%"}, {"frequency_cm-1": 704, "symmetry": "A2", "area_percent_of_strongest": "<1", "kinetic_energy_and_motion": "H 78%, O 15%; turns H₂O groups"}, {"frequency_cm-1": 762, "symmetry": "B1", "area_percent_of_strongest": "<1", "kinetic_energy_and_motion": "Si 74%, O 23%; stretches Si–O"}, {"frequency_cm-1": 762, "symmetry": "A1", "area_percent_of_strongest": "<1", "kinetic_energy_and_motion": "Si 81%, O 19%; stretches Si–O"}, {"frequency_cm-1": 764, "symmetry": "B2", "area_percent_of_strongest": "<1", "kinetic_energy_and_motion": "Si 83%; stretches Si–O"}, {"frequency_cm-1": 768, "symmetry": "A1", "area_percent_of_strongest": 1, "kinetic_energy_and_motion": "Si 81%, O 17%; stretches Si–O"}, {"frequency_cm-1": 790, "symmetry": "A2", "area_percent_of_strongest": "<1", "kinetic_energy_and_motion": "Si 69%, O 25%; stretches Si–O"}, {"frequency_cm-1": 838, "symmetry": "A1", "area_percent_of_strongest": 2, "kinetic_energy_and_motion": "H 96%; turns H₂O groups"}, {"frequency_cm-1": 840, "symmetry": "A2", "area_percent_of_strongest": "<1", "kinetic_energy_and_motion": "H 91%; turns H₂O groups"}, {"frequency_cm-1": 841, "symmetry": "B1", "area_percent_of_strongest": 1, "kinetic_energy_and_motion": "H 95%; turns H₂O groups"}, {"frequency_cm-1": 841, "symmetry": "B2", "area_percent_of_strongest": "<1", "kinetic_energy_and_motion": "H 93%; turns H₂O groups"}, {"frequency_cm-1": 946, "symmetry": "A1", "area_percent_of_strongest": "<1", "kinetic_energy_and_motion": "O 75%, Si 22%; stretches Si–O"}, {"frequency_cm-1": 953, "symmetry": "A2", "area_percent_of_strongest": "<1", "kinetic_energy_and_motion": "O 72%, Si 25%; stretches Si–O"}, {"frequency_cm-1": 956, "symmetry": "A1", "area_percent_of_strongest": 1, "kinetic_energy_and_motion": "O 72%, Si 22%; stretches Si–O"}, {"frequency_cm-1": 970, "symmetry": "B1", "area_percent_of_strongest": "<1", "kinetic_energy_and_motion": "O 72%, Si 23%; stretches Si–O"}, {"frequency_cm-1": 976, "symmetry": "B1", "area_percent_of_strongest": "<1", "kinetic_energy_and_motion": "H 90%; turns OH groups"}, {"frequency_cm-1": 979, "symmetry": "B2", "area_percent_of_strongest": "<1", "kinetic_energy_and_motion": "H 68%, O 19%; turns OH groups"}, {"frequency_cm-1": 984, "symmetry": "A1", "area_percent_of_strongest": 3, "kinetic_energy_and_motion": "H 57%, O 31%; turns OH groups"}, {"frequency_cm-1": 986, "symmetry": "B2", "area_percent_of_strongest": "<1", "kinetic_energy_and_motion": "O 73%, Si 23%; stretches Si–O"}, {"frequency_cm-1": 989, "symmetry": "B2", "area_percent_of_strongest": 1, "kinetic_energy_and_motion": "O 51%, Si 36%; stretches Si–O"}, {"frequency_cm-1": 990, "symmetry": "A2", "area_percent_of_strongest": "<1", "kinetic_energy_and_motion": "H 68%, O 23%; turns OH groups"}, {"frequency_cm-1": 992, "symmetry": "A2", "area_percent_of_strongest": "<1", "kinetic_energy_and_motion": "O 47%, Si 35%, H 18%; stretches Si–O"}, {"frequency_cm-1": 996, "symmetry": "B1", "area_percent_of_strongest": "<1", "kinetic_energy_and_motion": "O 57%, Si 42%; stretches Si–O"}, {"frequency_cm-1": 998, "symmetry": "A1", "area_percent_of_strongest": 1, "kinetic_energy_and_motion": "O 52%, H 31%, Si 17%; stretches Si–O"}, {"frequency_cm-1": 1013, "symmetry": "B2", "area_percent_of_strongest": 1, "kinetic_energy_and_motion": "O 64%, Si 25%; stretches Si–O"}, {"frequency_cm-1": 1021, "symmetry": "B1", "area_percent_of_strongest": 1, "kinetic_energy_and_motion": "O 64%, Si 32%; stretches Si–O"}, {"frequency_cm-1": 1036, "symmetry": "A2", "area_percent_of_strongest": 5, "kinetic_energy_and_motion": "O 56%, Si 34%; stretches Si–O"}, {"frequency_cm-1": 1058, "symmetry": "A1", "area_percent_of_strongest": 13, "kinetic_energy_and_motion": "O 54%, Si 42%; stretches Si–O"}, {"frequency_cm-1": 1068, "symmetry": "B1", "area_percent_of_strongest": 2, "kinetic_energy_and_motion": "O 70%, Si 28%; stretches Si–O"}, {"frequency_cm-1": 1074, "symmetry": "B2", "area_percent_of_strongest": "<1", "kinetic_energy_and_motion": "O 65%, Si 28%; stretches Si–O"}, {"frequency_cm-1": 1078, "symmetry": "A2", "area_percent_of_strongest": "<1", "kinetic_energy_and_motion": "O 72%, Si 25%; stretches Si–O"}, {"frequency_cm-1": 1107, "symmetry": "A1", "area_percent_of_strongest": 3, "kinetic_energy_and_motion": "O 84%, Si 15%; stretches Si–O"}, {"frequency_cm-1": 1141, "symmetry": "A2", "area_percent_of_strongest": "<1", "kinetic_energy_and_motion": "O 78%, Si 21%; stretches Si–O"}, {"frequency_cm-1": 1142, "symmetry": "B2", "area_percent_of_strongest": "<1", "kinetic_energy_and_motion": "O 76%, Si 23%; stretches Si–O"}, {"frequency_cm-1": 1143, "symmetry": "B1", "area_percent_of_strongest": "<1", "kinetic_energy_and_motion": "O 77%, Si 22%; stretches Si–O"}, {"frequency_cm-1": 1266, "symmetry": "B2", "area_percent_of_strongest": "<1", "kinetic_energy_and_motion": "H 95%; turns OH groups"}, {"frequency_cm-1": 1270, "symmetry": "B1", "area_percent_of_strongest": "<1", "kinetic_energy_and_motion": "H 94%; turns OH groups"}, {"frequency_cm-1": 1270, "symmetry": "A1", "area_percent_of_strongest": 2, "kinetic_energy_and_motion": "H 95%; turns OH groups"}, {"frequency_cm-1": 1272, "symmetry": "A2", "area_percent_of_strongest": "<1", "kinetic_energy_and_motion": "H 94%; turns OH groups"}, {"frequency_cm-1": 1659, "symmetry": "B1", "area_percent_of_strongest": "<1", "kinetic_energy_and_motion": "H 94%; bends H₂O groups"}, {"frequency_cm-1": 1661, "symmetry": "A1", "area_percent_of_strongest": 1, "kinetic_energy_and_motion": "H 94%; bends H₂O groups"}, {"frequency_cm-1": 1663, "symmetry": "B2", "area_percent_of_strongest": "<1", "kinetic_energy_and_motion": "H 94%; bends H₂O groups"}, {"frequency_cm-1": 1668, "symmetry": "A2", "area_percent_of_strongest": "<1", "kinetic_energy_and_motion": "H 94%; bends H₂O groups"}, {"frequency_cm-1": 2524, "symmetry": "A1", "area_percent_of_strongest": 100, "kinetic_energy_and_motion": "H 92%; stretches O–H"}, {"frequency_cm-1": 2549, "symmetry": "B2", "area_percent_of_strongest": "<1", "kinetic_energy_and_motion": "H 92%; stretches O–H"}, {"frequency_cm-1": 2576, "symmetry": "B1", "area_percent_of_strongest": "<1", "kinetic_energy_and_motion": "H 92%; stretches O–H"}, {"frequency_cm-1": 2600, "symmetry": "A2", "area_percent_of_strongest": 57, "kinetic_energy_and_motion": "H 92%; stretches O–H"}, {"frequency_cm-1": 3280, "symmetry": "B1", "area_percent_of_strongest": 1, "kinetic_energy_and_motion": "H 94%; stretches O–H"}, {"frequency_cm-1": 3285, "symmetry": "A1", "area_percent_of_strongest": 58, "kinetic_energy_and_motion": "H 94%; stretches O–H"}, {"frequency_cm-1": 3285, "symmetry": "B2", "area_percent_of_strongest": 38, "kinetic_energy_and_motion": "H 94%; stretches O–H"}, {"frequency_cm-1": 3297, "symmetry": "A2", "area_percent_of_strongest": "<1", "kinetic_energy_and_motion": "H 94%; stretches O–H"}, {"frequency_cm-1": 3658, "symmetry": "B2", "area_percent_of_strongest": 35, "kinetic_energy_and_motion": "H 94%; stretches O–H"}, {"frequency_cm-1": 3659, "symmetry": "B1", "area_percent_of_strongest": 3, "kinetic_energy_and_motion": "H 94%; stretches O–H"}, {"frequency_cm-1": 3660, "symmetry": "A1", "area_percent_of_strongest": 41, "kinetic_energy_and_motion": "H 94%; stretches O–H"}, {"frequency_cm-1": 3663, "symmetry": "A2", "area_percent_of_strongest": "<1", "kinetic_energy_and_motion": "H 94%; stretches O–H"}], "optical_modes_by_where_symmetry_allows_them": {"Raman": "36A2", "Raman and infrared": "35A1 + 35B1 + 35B2"}, "mean_electronic_permittivity": 2.29}, "structure": {"cell": {"a": 15.946, "b": 18.212, "c": 7.114}, "sites": [["Na", "16b", 0.1103, 0.0119, 0], ["H", "16b", 0.0038, 0.38, 0.6066], ["H", "16b", 0.0159, 0.3866, 0.3888], ["H", "16b", 0.0889, 0.4254, 0.1708], ["Si", "16b", 0.0249, 0.1588, 0.5127], ["Si", "16b", 0.1038, 0.2735, 0.7588], ["O", "16b", 0.0087, 0.4154, 0.5055], ["O", "16b", 0.0147, 0.3139, 0.8096], ["O", "16b", 0.0432, 0.3536, 0.1705], ["O", "16b", 0.0785, 0.0861, 0.4555], ["O", "16b", 0.0918, 0.2247, 0.5682], ["O", "16b", 0.1196, 0.4745, 0.1868]], "relaxed_in": "r²SCAN", "starting_structure": "a measured one from the Crystallography Open Database"}, "ground_state": {"method": "r²SCAN", "program": "dft", "energy_above_hull_meV_per_atom": 0, "magnetic_order": "none"}, "notes_on_the_results": {"notes": ["The line at 644 cm⁻¹ is 79% as strong as the strongest, so the calculation's error could make them change places.", "In the vibration at 2524 cm⁻¹, with the largest move of an atom taken as 0.1 Å, the first-order changes of length include −0.01 to +0.11 Å for O–H (0.97 to 1.03 Å long, and changing most at 1.03).", "For the three strongest lines, the sites with at least 15% of the kinetic energy are: H3 (91%) in the A1 line at 2524 cm⁻¹; O2 (22%) and O5 (18%) in the A1 line at 644 cm⁻¹; H2 (93%) in the A1 line at 3285 cm⁻¹. An element's sites are numbered in the structure's order.", "Polar modes are given at their transverse frequencies, with only the Raman area that is scattered within about 15 cm⁻¹ of those. Their longitudinal and oblique waves scatter at other frequencies, up to 3675 cm⁻¹, and are left out of the lines, the total and the shares."]}, "run_times": {"this_property": ["r²SCAN DFPT Γ-point phonons, permittivity and Born charges with their ground state (48 atoms, 24 k-points, further k-points of its own for the field's response): 4.5 min on 16 vCPUs (Intel Xeon).", "r²SCAN DFPT Raman tensors and χ⁽²⁾ with their ground state (48 atoms, 3×3×3 k-mesh, further k-points of its own for the field's response): 3.0 min on 16 vCPUs (Intel Xeon).", "Together these used 2.0 vCPU-hours."]}}